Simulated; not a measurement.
{"formula": "YNi4Al8", "space_group": "I4/mmm", "property": "surface energy and work function", "of": {"face": "(1 1 0)", "terminations": ["YNi2, with 2 Al at 1.34 Å beneath it as cut", "2 Al, with 2 Al at 0.73 Å and 2 Ni at 1.68 Å beneath it as cut"]}, "method": {"name": "r²SCAN on a slab", "program": "dft", "known_error": "In our r²SCAN tests, work functions were 0.2 eV too low on average and up to 0.7 (37 faces of 16 crystals), and five elements' mean surface energies within 21% of measurement; compounds' are untested."}, "notes": ["The slab has no spin, so any moment that Ni would take up at the face is left out.", "The surface stress is rough: in our test on one face of a metal, it went from 0.8 to 1.9 N/m with the mesh and the thickness.", "The cut breaks 26.2 Ni–Al (2.49 to 2.61 Å), 19.7 Y–Al (2.94 to 3.16 Å), 6.6 Al–Al (2.69 Å) and 6.6 Y–Ni (3.27 Å) bonds per nm², for the two new faces together.", "The slab's two sides differ, so its energy and stress are their means, and any pair of numbers is in the order of the terminations.", "The slab is bare and stoichiometric. A learned potential (PET-OMat) chose its cut and starting positions, from which r²SCAN relaxed it, with its middle held. A reconstruction may have been missed, and no other thickness was tried."], "structure": {"cell": {"a": 8.539, "c": 5.051}, "sites": [["Y", "2a", 0, 0, 0], ["Ni", "8f", 0.25, 0.25, 0.25], ["Al", "8i", 0.3442, 0, 0], ["Al", "8j", 0.2774, 0.5, 0]], "relaxed_in": "r²SCAN", "starting_structure": "a calculated one from the Alexandria database", "slab": {"atoms": 26, "thickness_A": 12.1, "surface_cell": {"a": 5.05, "b": 6.54, "gamma": 67.3}}}, "values": {"mean_surface_energy_J_per_m2": 2.0, "work_function_eV": [3.2, 4.29], "mean_tensile_surface_stress_averaged_over_directions_N_per_m": 1.5, "outer_atoms_move_out_from_slab_middle_A": [{"Y": 0.06, "Ni": -0.25}, {"Al": -0.04}]}, "ground_state": {"method": "r²SCAN", "program": "dft", "energy_above_hull_meV_per_atom": 6, "magnetic_order": "none"}, "notes_on_the_results": {"notes": ["Another cut of this face gives 1.98 J/m², as the mean of its two sides.", "Another cut of this face gives 2.09 J/m²."]}, "run_times": {"this_property": ["The learned potential PET-OMat, first guess at the structure, which DFT may not use (13 atoms): 9 s on 4 vCPUs (AMD EPYC).", "The learned potential PET-OMat, screening and relaxations of candidate slabs, 3 runs (at most 112 atoms): from 48 s (1 face) to 3.6 min (12 faces) on 16 vCPUs (AMD EPYC), summing to 5.9 min.", "r²SCAN relaxation in a fixed cell, 6 runs (cell with vacuum): from 31 s (26 atoms, 64 k-points, 4 steps) to 4.0 min (78 atoms, 20 k-points, 5 steps) on 16 vCPUs (Intel Xeon), summing to 9.2 min.", "r²SCAN single point, 12 runs: from 13 s (13 atoms, 11×11×11 k-mesh) to 4.7 min (78 atoms, 42 k-points, cell with vacuum) on 16 vCPUs (Intel Xeon), summing to 20 min.", "Together these used 9.3 vCPU-hours.", "These runs were for 6 cuts of its faces together."]}}